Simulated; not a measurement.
{"formula": "Rb6BrF5", "space_group": "C2/m", "property": "effective masses", "method": {"name": "r²SCAN+rVV10 without spin–orbit coupling or phonons, as the bare bands' conductivity masses, averaged over each edge's carriers at 300 K", "program": "The DFT code and BoltzTraP2 26.3.1", "known_error": "We have no test on bands as narrow as its holes', whose masses depend strongly on the functional, and whose real carriers often hop as small polarons, while in our tests the electrons' masses of 12 semiconductors were 8% off HSE06's."}, "notes": ["A carrier's mass is the harmonic mean over directions.", "The distance to the next band is the least at one k-point, among the states within 0.1 eV of the edge.", "The remaining notes are on the crystal's structure and ground state.", "The gap of a halide in r²SCAN+rVV10 is typically 25 to 35% too narrow, by our tests."], "structure": {"cell": {"a": 7.187, "b": 12.334, "c": 7.127, "beta": 110.05}, "sites": [["Rb", "4i", 0.2717, 0, 0.7232], ["Rb", "8j", 0.2206, 0.3138, 0.7403], ["Br", "2a", 0, 0, 0], ["F", "2d", 0, 0.5, 0.5], ["F", "4g", 0, 0.3306, 0], ["F", "4h", 0, 0.159, 0.5]], "relaxed_in": "r²SCAN+rVV10", "starting_structure": "a calculated one from the Alexandria database"}, "values": {"electron_mass_mₑ": 0.46, "electron_masses_by_direction_mₑ": {"at 10° from [101]": 0.47, "across that direction": 0.46}, "electron_density_of_states_mass_mₑ": 0.46, "effective_density_of_conduction_states_at_300_K_per_cm3": 7.8e+18, "conduction_bottom_at": "Γ", "distance_to_the_next_conduction_band_eV": 2.2, "hole_mass_mₑ": 7.7, "hole_masses_by_direction_mₑ": {"at 3° from [10−1]": 3.2, "at 3° from [101]": 24, "along b": 32}, "hole_density_of_states_mass_mₑ": 14, "effective_density_of_valence_states_at_300_K_per_cm3": 1.3e+21, "valence_top_at": "Γ", "distance_to_the_next_valence_band_eV": 0.01}, "ground_state": {"method": "r²SCAN+rVV10", "program": "dft", "energy_above_hull_meV_per_atom": 56, "magnetic_order": "none"}, "run_times": {"this_property": ["r²SCAN+rVV10 single point with band energies, 5 runs (12 atoms, 36 k-points): from 5 s (bands at 63 k-points) to 16 s (bands at 320 k-points) on 16 vCPUs, summing to 61 s.", "BoltzTraP2, band interpolation and Boltzmann transport (12 atoms, 4 bands, 591 irreducible k-points): 4 s on 4 vCPUs (AMD EPYC).", "Together these used 17 vCPU-minutes."]}}